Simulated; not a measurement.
{"formula": "Sc4AsP2Se", "space_group": "P2/m", "property": "relaxed structure and formation energy", "method": {"name": "r²SCAN", "program": "dft", "known_error": "On compounds other than oxides and halides in our tests, it missed measured formation enthalpies by 0.06 eV per atom and volumes by 1.6% on average. Its competing phases and elements may have used one too. Put on one zero, their energies agreed within 0.13 meV per atom in nine of ten, but about one magnetic run in fifty ended in another state."}, "notes": ["A learned potential took the relaxation's first steps, and DFT finished it. No distortion of lower symmetry was looked for, except any that an order of spins or orbitals brings, so the crystal may be unstable against one.", "The hull is built from a list of measured and predicted phases of these elements, in the same method. Most of those were relaxed by a learned potential and then loosely by DFT, which in a few left the potential's cell as it was.", "In our tests the cohesive energies of 22 transition metals missed by 0.4 eV per atom on average, and a compound carries its elements' errors in proportion.", "The states at the Fermi level are averaged over about 0.1 eV.", "A label such as Sc1 counts that element's sites, in the structure's order.", "The formation energy is relative to hcp Sc (ferromagnetic in r²SCAN, unlike the real metal; the moments lower that metal by about 40 meV per Sc atom), black As (not its usual form), black P (measured enthalpies usually start from red P or else from white P, which lies higher) and trigonal Se.", "Our list of phases has no other structure of this formula, so none was compared."], "structure": {"cell": {"a": 6.594, "b": 3.804, "c": 6.614, "beta": 109.34}, "sites": [["Sc", "2m", 0.2399, 0, 0.7342], ["Sc", "2n", 0.2496, 0.5, 0.2611], ["As", "1a", 0, 0, 0], ["P", "1f", 0, 0.5, 0.5], ["P", "1g", 0.5, 0, 0.5], ["Se", "1e", 0.5, 0.5, 0]], "relaxed_in": "r²SCAN", "before_relaxation": {"source": "a calculated one from the Alexandria database", "space_group": "P2/m", "cell": {"a": 6.595, "b": 3.808, "c": 6.619, "beta": 109.27}, "sites": [["Sc", "2m", 0.2399, 0, 0.7336], ["Sc", "2n", 0.2504, 0.5, 0.2621], ["As", "1a", 0, 0, 0], ["P", "1f", 0, 0.5, 0.5], ["P", "1g", 0.5, 0, 0.5], ["Se", "1e", 0.5, 0.5, 0]]}}, "values": {"formation_energy_eV_per_atom": -1.763, "energy_above_hull_meV_per_atom": 5, "cohesive_energy_eV_per_atom": 5.3, "band_gap_eV": 0.0, "states_at_fermi_level_per_eV_per_atom": 0.23, "unenhanced_sommerfeld_coefficient_mJ_per_K2_per_mol_of_atoms": 0.55, "density_g_per_cm3": 4.2, "volume_Å3_per_atom": 19.57, "magnetic_order": "none", "dimensions_of_bonding": 3, "is_polar": false, "nearest_neighbours_Å": {"Sc–P": 2.63, "Sc–As": 2.73, "Sc–Se": 2.76}, "neighbours": {"Sc1": "3 P (2 at 2.63 and 1 at 2.66 Å), 1 As at 2.73 Å, 2 Se at 2.77 Å and 9 Sc at 3.62 to 3.86 Å [ScP₃AsSe₂ octahedron]", "Sc2": "3 P (1 at 2.63 and 2 at 2.67 Å), 2 As at 2.73 Å, 1 Se at 2.76 Å and 10 Sc at 3.68 to 3.90 Å [ScP₃As₂Se octahedron]", "As": "6 Sc at 2.73 Å", "P1": "6 Sc at 2.63 Å", "P2": "6 Sc (2 at 2.66 and 4 at 2.67 Å)", "Se": "6 Sc (2 at 2.76 and 4 at 2.77 Å)"}, "lowest_mixture_of_other_formulas": [{"formula": "Sc3P2Se", "space_group": "P6_3/mmc", "share_of_atoms": 0.5, "formation_energy_eV_per_atom": -1.825, "structure_is_by_analogy": true}, {"formula": "Sc6As5Se", "space_group": "C2/m", "share_of_atoms": 0.3, "formation_energy_eV_per_atom": -1.673, "structure_is_from": "Alexandria"}, {"formula": "Sc6P5Se", "space_group": "C2/m", "share_of_atoms": 0.2, "formation_energy_eV_per_atom": -1.769, "structure_is_from": "Alexandria"}], "energy_above_that_mixture_meV_per_atom": 5}, "notes_on_the_results": {"notes": ["Through its 1 As, 3 P and 2 Se, Sc1 shares edges with 12 Sc, and corners with 6 Sc (Sc–P/As/Se–Sc 180°). Through its 2 As, 3 P and 1 Se, Sc2 shares edges with 12 Sc, and corners with 6 Sc (Sc–P/As/Se–Sc 180°).", "No lower state came from starting with parallel spins."]}, "run_times": {"relaxation_and_ground_state": ["The learned potential PET-MAD, first guess at the structure, which DFT may not use (8 atoms): 9 s on 4 vCPUs (Intel Xeon).", "r²SCAN single point, 4 runs (8 atoms): from 12 s (224 k-points, light settings) to 19 s (224 k-points, spin-polarised, light settings) on 4 vCPUs (AMD EPYC), summing to 59 s.", "r²SCAN single point (8 atoms, 616 k-points): 10 s on 16 vCPUs (AMD EPYC).", "r²SCAN relaxation (8 atoms, 250 k-points, 5 steps): 11 s on 16 vCPUs (AMD EPYC).", "r²SCAN single point with band energies (8 atoms, 250 k-points, bands at 394 k-points): 16 s on 16 vCPUs (AMD EPYC).", "Together these used 14 vCPU-minutes."]}}